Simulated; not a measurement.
{"formula": "Y3NiIn3Ge2", "space_group": "P-62m", "property": "magnetic moments under pressure", "method": {"name": "r²SCAN, from cells of slightly less and more volume with the shape and atoms relaxed, at 0 K", "program": "dft", "known_error": "In our tests of r²SCAN on three strongly magnetic metals, the net moment's fall with pressure was within 12% of the measured one in two of them, but three times too small in YFe₂, and in 29 crystals whose d ln m/d ln V was 1 or more, another meta-GGA found no magnetic order in half, and typically differed by a factor of two in the rest."}, "caution": "The crystal's structure or ground state is in some doubt; see the notes after the results.", "values": {"log_moment_slope_with_log_volume": null, "hydrostatic_bulk_modulus_GPa": 81.4}, "structure": {"cell": {"a": 7.295, "c": 4.221}, "sites": [["Y", "3f", 0.4018, 0, 0], ["Ni", "1a", 0, 0, 0], ["In", "3g", 0.7621, 0, 0.5], ["Ge", "2d", "1/3", "2/3", 0.5]], "relaxed_in": "r²SCAN", "starting_structure": "a calculated one from the Alexandria database"}, "ground_state": {"method": "r²SCAN", "program": "dft", "energy_above_hull_meV_per_atom": 31, "magnetic_order": "antiferromagnetic", "kind_of_order_is_decided_in_this_method": false}, "notes_on_the_results": {"notes": ["With 2% less and more volume (steps of 0.02 in ln V), and the shape and atoms relaxed, in the same magnetic order, the pressure changes by +1.70 and −1.56 GPa, which is a bulk modulus of 81.4 GPa. Each 1% of volume changes a by 0.35% and c by 0.30%.", "The moments are too weak for a slope, at 0.046 μB per atom. From the squeezed cell to the stretched one, the integral of the spin density's size is 0.039, 0.046 and 0.052 μB per atom.", "The remaining notes are on the crystal's structure and ground state.", "The magnetic order is undecided, since the lowest states are too close to rank with confidence. Only some starts reach its moments, and DFT often gives such a metal moments that the real one lacks, so this one's may not be real."]}, "run_times": {"this_property": ["r²SCAN relaxation in a fixed cell, 6 runs (18 atoms, 240 k-points, spin-polarised): from 97 s to 2.8 min (both of those: 3 steps) on 16 vCPUs, summing to 13 min."]}}